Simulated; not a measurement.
{"property": "XPS core-level shifts at a defect", "host": "β-Ga₂O₃", "formula": "Ga2O3", "space_group": "C2/m", "defect": "Be on a site of Ga next to C on a site of O", "symbol": "Be_Ga–C_O(+3)", "charge": 3, "series": ["Core-level shifts of Be in β-Ga₂O₃", "Core-level shifts of C in β-Ga₂O₃", "Core-level shifts of the host's atoms around a guest on a site of Ga next to C on a site of O in β-Ga₂O₃"], "method": "Every value is calculated by DFT, and not measured, in the plane-wave PAW program VASP 6.6.1. The cell has 170 sites, on a lattice from r²SCAN in our DFT code, with one mean-value k-point, a cutoff of 410 eV, a finer grid for the density than usual and the PAW files Be_GW, C, Ga_d_GW and O. The start is the lowest state of this charge in an earlier search of many sites, shapes and spins, in r²SCAN and HSE06. Its relaxation is in the meta-GGA r²SCAN, as a closed shell. That state's bonds, charges and core levels are used to choose at most three atoms, within 5.5 Å of the defect. On that structure, r²SCAN, the screened hybrid HSE06 and the GGA PBEsol give each one's binding energy as the difference of two total energies (ΔSCF), without and with a whole core hole. Its electron leaves the cell, the valence electrons relax, and the atoms and the other core electrons are held. The hole has no spin, and there is no spin–orbit coupling. Such an energy holds a constant of the PAW file, so only its shift is given, from a reference in the same supercell. Our own code aligns each cell with the perfect one by its far atoms' core levels, and takes out the potential of a charged defect's images, as Kumagai and Oba's point charges (Phys. Rev. B 89, 195205) in the crystal's calculated static permittivity. Bader charges are from critic2, with the smooth valence density summed in the whole density's basins, so they can differ from all-electron ones. The warm-ups start from neutral atoms' density, which in a charged cell draws a harmless warning from VASP's mixer (BRMIX).", "definitions": "A positive shift is to a higher binding energy. It's that between two peaks of one sample, with one Fermi level, in the limit of few defects. A defect that moves the Fermi level also moves all the peaks together, which isn't counted. A charged defect's own potential is counted, with no screening by free carriers or by a nearby defect of the other sign. The initial-state part is from the Kohn–Sham core level in the ground state, and the screening part is the rest, which is negative where the electrons screen the hole better than at the reference. The final state is the one that an SCF with a closed shell reached, and there are no satellites, widths or intensities. Few atoms lie beside a dilute defect, so a shift doesn't show that its peak could be seen. A small v is a vacancy.", "lab_check": "This method missed its lab check, whose mark was a mean miss of 25%. On 36 shifts of a host's atom with one or two known bonds changed, r²SCAN's mean miss was 0.63 eV, or 56% of the measured shifts' mean size (59% in HSE06 and 52% in PBEsol). Of the 34 that were measured at 0.3 eV or more, it gave 33 the right sign and 1 almost no shift, but it gave the smaller shift of Si–H in silicon the wrong sign. All are lines of O, C, Si, Ge or As, so no metal's line was checked, and none was measured at a lone defect in a bulk crystal. They are of the same bond at a surface, at an interface or in a film, where its strain, screening and charge differ. Our shift was too large in 13 of the 14 where our defect was charged (mostly O–H), and too small in 15 of the 22 where it was neutral. On 6 shifts between two forms of a guest, mostly in heavily doped or implanted samples, r²SCAN's mean miss was 2.55 eV (89%), with every sign right. Most of that miss is from two shifts in SiO₂ between forms of opposite charge, which it made about 2.5 times too large.", "known_error": "In our tests in r²SCAN, a cell about twice as large moved 35 shifts at 16 charged defects by a mean 0.02 eV (1.5% of their mean size) and at most 0.08, and 12 shifts at 6 neutral ones by a mean 0.04 eV (6%) and at most 0.15, at a deep defect in silicon. A cutoff of 600 eV with harder PAW files for the light elements moved 20 shifts by a mean 0.01 eV (0.7%). Like atoms' core levels in the perfect cells differ by up to 0.04 eV, and mostly by under 0.01, so a shift of under 0.1 eV means little. Searching 61 defects again, with three times the random moves, found a lower state at 7 of their 183 stable charges (4%).", "notes": ["For Be 1s, r²SCAN's initial-state shifts are rough, and so are its screening parts. The whole shifts aren't affected."], "lines": [{"line": "Be 1s", "atom": "Be1", "which": "the defect's own Be", "neighbours_in_r²SCAN": "4 O at 1.56 to 1.82 Å and 2 Ga at 2.53 Å", "Bader_charge_in_r²SCAN_e": 1.74, "against": "the line of Be_Ga(-1) in the same crystal", "shift_eV": {"r²SCAN": 2.15, "HSE06": 2.18, "PBEsol": 2.06}, "agreement_between_methods": "The three methods agree on the sign. They span 0.12 eV, or 6% of their mean size.", "parts_in_r²SCAN_eV": {"initial_state": 2.21, "screening": -0.06}, "alignment_and_images_included_in_r²SCAN_eV": 1.17, "reference_sites_in_r²SCAN": [{"neighbours": "4 O at 1.65 to 1.83 Å", "Bader_charge_e": 1.74}]}, {"line": "C 1s", "atom": "C2", "which": "the defect's own C", "neighbours_in_r²SCAN": "2 O at 1.30 Å and 1 Ga at 2.07 Å", "Bader_charge_in_r²SCAN_e": 1.27, "against": "the line of C_i(+4) in the same crystal", "note": "With the hole in the reference the lowest empty level lies only 0.03 eV in r²SCAN above the highest filled one, at this k-point, and the far atoms feel only part of the charge that they do of a hole in the perfect crystal (50% in r²SCAN). So some charge may have fallen towards that hole, or another final state may lie close by, and this shift is less sure.", "shift_eV": {"r²SCAN": -3.0, "HSE06": -3.19}, "no_value": {"PBEsol": "Its reference gave no value. With the core hole, the far atoms feel about half of the usual charge or less, by a rough test of ours. So unless a filled defect level is only polarised, the valence band may have given the defect much of an electron, leaving a hole spread over the cell, whose energy this cell can't give."}, "agreement_between_methods": "The two methods agree on the sign. They span 0.19 eV, or 6% of their mean size.", "parts_in_r²SCAN_eV": {"initial_state": -2.55, "screening": -0.45}, "alignment_and_images_included_in_r²SCAN_eV": -0.39, "reference_sites_in_r²SCAN": [{"neighbours": "3 O at 1.29 to 1.30 Å", "Bader_charge_e": 2.3}]}, {"line": "O 1s", "atom": "O4", "which": "the O whose bonds the defect changes most, or one of several such, which is on or near a site of its own, 1.3 Å from the nearest part of the defect", "neighbours_in_r²SCAN": "1 C at 1.30 Å and 1 Ga at 1.95 Å", "Bader_charge_in_r²SCAN_e": -1.26, "against": "the line of O on the same kind of site in the perfect crystal", "shift_eV": {"r²SCAN": 2.93, "HSE06": 2.97, "PBEsol": 2.79}, "shift_from_the_mean_line_of_all_its_sites_eV": {"r²SCAN": 2.7, "HSE06": 2.74, "PBEsol": 2.57}, "agreement_between_methods": "The three methods agree on the sign. They span 0.18 eV, or 6% of their mean size.", "parts_in_r²SCAN_eV": {"initial_state": 2.71, "screening": 0.22}, "alignment_and_images_included_in_r²SCAN_eV": 0.81, "reference_sites_in_r²SCAN": [{"share": 0.33, "neighbours": "4 Ga at 1.87 to 2.08 Å", "Bader_charge_e": -1.31, "shift_from_the_mean_eV": 0.1}, {"share": 0.33, "neighbours": "3 Ga at 1.84 to 1.94 Å", "Bader_charge_e": -1.3, "shift_from_the_mean_eV": 0.12}, {"is_this_atom's": true, "share": 0.33, "neighbours": "3 Ga at 1.84 to 1.94 Å", "Bader_charge_e": -1.3, "shift_from_the_mean_eV": -0.22}]}], "structure_in_r²SCAN": {"shape": "One Be lies between the sites, with 4 O at 1.56 to 1.82 Å and 2 Ga at 2.53 Å. One C lies between the sites, with 2 O at 1.30 Å and 1 Ga at 2.07 Å. A 6-fold site of Ga is empty, 1.37 Å from the Be and 1.54 Å from the C. A 4-fold site of O is empty, 2.88 Å from the Be and 1.83 Å from the C. The two empty sites are 2.01 Å apart. Those two atoms are 2.91 Å apart. Of the host's other atoms, these have drawn apart: O–Ga from 1.94 to 2.59 Å and Ga–O from 1.94 to 2.59 Å. The empty site of Ga is of kind 2 of 2, which has 6 O at 1.94 to 2.07 Å in the perfect crystal. The empty site of O is of kind 1 of 3, which has 4 Ga at 1.87 to 2.07 Å in the perfect crystal.", "largest_force_eV_per_Å": 0.03, "nearest_and_most_shifted_atoms": {"columns": "atom, x, y and z (Å from the defect's middle), Bader charge (e), and initial-state shift (eV; Be 1s, C 1s, Ga 2p and O 1s) from its own site in the perfect crystal, or for one of the defect's own atoms from its reference", "rows": ["Be1 -1.500 -0.002 0.792 +1.74 +2.21", "C2 0.657 -0.001 -1.157 +1.27 -2.55", "O3 0.133 1.129 -1.516 -1.26 +2.71", "O4 0.134 -1.133 -1.519 -1.26 +2.71", "O5 -2.366 0.005 -0.508 -1.41 +0.93", "O6 -0.733 -1.424 1.243 -1.41 +1.34", "O7 -0.740 1.425 1.243 -1.41 +1.36", "O8 -2.802 -0.006 2.066 -1.38 +1.50", "Ga9 2.716 -0.006 -0.910 +1.74 +1.10", "Ga10 1.126 1.634 2.050 +1.95 +1.41", "Ga11 1.130 -1.640 2.053 +1.95 +1.40", "O12 2.396 -0.012 -2.726 -1.27 +0.62", "Ga13 -2.049 1.598 2.671 +1.89 +1.18", "O14 0.858 0.001 3.005 -1.28 +1.50", "Ga15 -2.035 -1.607 2.675 +1.89 +1.19", "O16 3.030 1.506 2.202 -1.29 +1.02", "Ga17 -0.569 3.105 0.009 +1.98 +1.43", "Ga18 -0.564 -3.113 0.002 +1.98 +1.43"]}, "references": {"Be_Ga(-1)": "One Be lies on a 4-fold site of Ga, with 4 O at 1.65 to 1.83 Å. The site of Ga that holds Be is of kind 1 of 2, which has 4 O at 1.84 to 1.87 Å in the perfect crystal.", "C_i(+4)": "One C lies between the sites, with 3 O at 1.29 to 1.30 Å. Of the host's other atoms, these have drawn apart: Ga–O from 1.94 to 2.81 Å and Ga–O from 1.94 to 2.80 Å."}, "primitive_cell_Å": ["0.0000 3.0398 0.0000", "-1.3888 0.0000 5.6410", "6.1283 -1.5199 0.0022"], "supercell_matrix": [[-2, -2, -1], [-4, 1, 0], [1, -1, -2]], "nearest_image_Å": 12.6}, "run_times": ["r²SCAN relaxation in VASP, with core levels and a triplet's single point, 3 runs (170 to 171 atoms): 2,026 to 3,065 s each on 16 vCPUs (AMD EPYC).", "r²SCAN relaxation of the perfect cell in VASP, with core levels (170 atoms): 1,010 s on 16 vCPUs (AMD EPYC).", "r²SCAN single point in VASP, and its Bader charges in critic2, 4 runs (170 to 171 atoms): 614 to 1,042 s each on 16 vCPUs (AMD EPYC, Intel Xeon).", "r²SCAN single points without a core hole and with each, in VASP, from a semilocal warm-up, 4 runs (170 to 171 atoms): 1,304 to 2,410 s each on 16 vCPUs (AMD EPYC).", "HSE06 single point without a core hole, in VASP, from a semilocal warm-up, 4 runs (170 to 171 atoms): 1,818 to 2,728 s each on 16 vCPUs (AMD EPYC, Intel Xeon).", "HSE06 single point with a core hole, in VASP, from a semilocal warm-up, 8 runs (170 to 171 atoms): 2,646 to 4,410 s each on 16 vCPUs (AMD EPYC, Intel Xeon).", "PBEsol single points without a core hole and with each, in VASP, from a semilocal warm-up, 4 runs (170 to 171 atoms): 457 to 1,216 s each on 16 vCPUs (AMD EPYC, Intel Xeon).", "PBEsol single point without a core hole, in VASP, from a semilocal warm-up (170 atoms): 371 s on 16 vCPUs (AMD EPYC)."]}